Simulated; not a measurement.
{"formula": "La5In2Sb", "space_group": "I4/mcm", "property": "Mössbauer parameters", "of": {"nucleus": "121Sb"}, "method": {"name": "r²SCAN", "program": "dft", "known_error": "In our tests its isomer shifts missed 16 measured ones by 0.5 mm/s on average, and its quadrupole couplings missed 83 measured ones of various elements, three of them Sb's, by 10% in the median."}, "notes": ["The parameters are for atoms at rest. Velocities are for the γ ray of 37.13 keV. The coupling is eQVzz, for the ground level's tabulated quadrupole moment Q of −543 mb (Stone, IAEA, INDC(NDS)-0833, 2021).", "The hyperfine field rests on the calculated magnetic order, leaves out its orbital and dipolar parts, and isn't given as a value. At Sb in Pd₂MnSb it was 15% too large (Phys. Rev. C 13, OSTI 7362589).", "The isomer shift is against InSb, from the density at the nucleus by a straight line that is fitted to the measured shifts of 16 sites. In our tests that line put InSb itself at +0.47 mm/s, and not at zero. How well it ranks similar crystals hasn't been tested.", "Spin–orbit coupling is left out, which can move the gradients at and beside In and Sb. In our tests it moved some heavy elements' by next to nothing, and Bi's in Bi₂Se₃ by over half.", "The gradients are those of the magnetic state, whose order, uneven filling of the orbitals or slight distortion can give a site a gradient or an asymmetry that the structure's symmetry forbids."], "caution": "The crystal's structure or ground state is in some doubt; see the notes after the results.", "values": {"sites": {"Sb": {"isomer_shift_mm_per_s": 1.38, "quadrupole_coupling_mm_per_s": 4.48, "Vzz_1e21_V_per_m2": -10.2, "asymmetry": 0, "Vzz_axis": "along c (towards a neighbouring La)", "contact_hyperfine_field_T": null}}}, "structure": {"cell": {"a": 8.827, "c": 13.465}, "sites": [["La", "4c", 0, 0, 0], ["La", "16l", 0.1678, 0.6678, 0.1539], ["In", "8h", 0.3722, 0.8722, 0], ["Sb", "4a", 0, 0, 0.25]], "relaxed_in": "r²SCAN", "starting_structure": "a calculated one from the Alexandria database"}, "ground_state": {"method": "r²SCAN", "program": "dft", "energy_above_hull_meV_per_atom": 27, "magnetic_order": "ferromagnetic"}, "notes_on_the_results": {"notes": ["At Sb the calculation gives a contact hyperfine field of −1.6 T, counted as positive along the crystal's net spin moment.", "By Löwdin's projections, Sb's valence shell holds 1.54 s and 3.79 p electrons, of which the p orbital along the axis of Vzz holds 1.31 electrons, and the two across it 1.24 each on average. These counts move charge from anions to cations, so they compare only between sites with like neighbours, and to about 0.03 electron. In our tests an imbalance of under 0.2 electron followed the gradient poorly. In a few test crystals an s electron was worth about −19 mm/s of shift, and a p electron +1.", "The remaining notes are on the crystal's structure and ground state.", "DFT often gives a metal weak moments that the real one lacks, so this one's may not be real."]}, "run_times": {"this_property": ["r²SCAN single point with electric field gradients, 2 runs (16 atoms, spin-polarised): 61 s (200 k-points) and 1.8 min (400 k-points) on 16 vCPUs (AMD EPYC).", "r²SCAN single point (16 atoms, 200 k-points, spin-polarised): 56 s on 16 vCPUs (AMD EPYC).", "Together these used 59 vCPU-minutes."]}}